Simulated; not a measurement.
{"formula": "RbLi2(BH4)3", "space_group": "P6_222", "property": "band gap", "method": {"name": "HSE06, without phonons or spin–orbit coupling, but for the values that name the coupling", "program": "dft"}, "values": {"band_gap_eV": 7.64, "gap_type": "direct", "valence_top_at": "Γ", "conduction_bottom_at": "Γ", "least_direct_gap_eV": 7.64, "band_gap_with_spin_orbit_eV": 7.64}, "structure": {"cell": {"a": 7.314, "c": 11.61}, "sites": [["Rb", "3c", 0.5, 0, 0], ["Li", "6i", 0.1345, 0.269, 0], ["B", "3b", 0, 0, 0.5], ["B", "6f", 0.5, 0, 0.2946], ["H", "12k", 0.0395, 0.1524, 0.7739], ["H", "12k", 0.0769, 0.4226, 0.3091], ["H", "12k", 0.1403, 0.507, 0.9011]], "relaxed_in": "r²SCAN", "starting_structure": "a calculated one from the Materials Cloud three-dimensional crystals database, as copied in the data set Massive Atomic Diversity"}, "ground_state": {"method": "r²SCAN", "program": "dft", "energy_above_hull_meV_per_atom": 7, "band_gap_eV": 6.93, "magnetic_order": "none"}, "notes_on_the_results": {"notes": ["Spin–orbit coupling doesn't change the gap in r²SCAN on this structure, and so is taken not to change HSE06's."], "on_the_method": {"known_error": "In our tests on 19 crystals other than halides to which it gave over 6 eV, HSE06 missed the measured gap, mostly an edge of absorption, by 0.65 eV on average, and was usually too narrow."}}, "run_times": {"this_property": ["HSE06 single point with band energies (54 atoms, 18 k-points, bands at 2 k-points): 30 s on 16 vCPUs (AMD EPYC).", "r²SCAN+SOC single point with band energies (54 atoms, 32 k-points, with a search for the band edges over many further k-points): 1.9 min on 16 vCPUs (Intel Xeon).", "Together these used 39 vCPU-minutes.", "Of these, the runs added for a study of the band edges with spin–orbit coupling (methods run: r²SCAN+SOC) used 31 vCPU-minutes.", "A calculation may also rest on runs that weren't added for it."]}}